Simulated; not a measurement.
{"formula": "KLiBe2As2", "space_group": "P-3m1", "property": "refractive index and optical absorption", "method": {"name": "r²SCAN by independent particles, moved to HSE06's gap, without excitons, local fields, phonons or spin–orbit coupling", "program": "dft", "known_error": "In our tests on 54 crystals with direct gaps over 1.2 eV, it missed the refractive index measured below the gap by 3% on average, while Abbe numbers were about a quarter too high, and absorption near the edge was often only half the measured."}, "notes": ["The onsets share the error of HSE06's gap. In our tests on 150 semiconductors to which it gave 1 to 4 eV, HSE06 missed the measured gap by 0.3 eV on average, and was up to about 1 eV too narrow in ionic ones.", "The remaining notes are on the crystal's structure and ground state.", "The gap in r²SCAN is typically 20 to 30% too narrow, by our tests."], "caution": "Some of these results are doubtful; see the notes after them.", "structure": {"cell": {"a": 3.821, "c": 8.947}, "sites": [["K", "1a", 0, 0, 0], ["Li", "1b", 0, 0, 0.5], ["Be", "2d", "1/3", "2/3", 0.3023], ["As", "2d", "1/3", "2/3", 0.7094]], "relaxed_in": "r²SCAN", "starting_structure": "a calculated one from the Alexandria database"}, "values": {"refractive_index_at_long_wavelengths": 2.7, "electronic_permittivity": 7.28, "refractive_index_at_589_nm": 3.16, "refractive_index_at_589_nm_by_polarisation": {"across c": 3.28, "along c": 2.92}, "birefringence_at_long_wavelengths": 0.217, "birefringence_at_589_nm": 0.358, "abbe_number": null, "onset_of_direct_absorption_at_1_per_μm_eV": 2.37, "onset_above_band_gap_eV": 0.42, "onset_of_direct_absorption_at_10_per_μm_eV": 2.45, "direct_absorption_at_589_nm_per_μm": 0, "efficiency_of_an_ideal_solar_cell_0.5_μm_thick_by_direct_absorption_percent": 12.4}, "ground_state": {"method": "r²SCAN", "program": "dft", "energy_above_hull_meV_per_atom": 25, "magnetic_order": "none"}, "notes_on_the_results": {"notes": ["Every transition is moved up by 0.28 eV, which makes the least direct gap 2.25 eV, as in HSE06. The band gap in HSE06 is 1.95 eV, and without phonons nothing is absorbed between the two.", "The transition across r²SCAN's least direct gap, at Γ, is allowed: its Kane energy 2|p|²/m is 1.19 eV, as a mean over polarisations (1.8 across c and 0.00 along c). That is summed over the 2 transitions within about 0.03 eV of the lowest.", "The polarisations' onsets lie close together: their spread, from where one reaches 1 per μm to where all do, is 0.02 eV.", "Up to 9 eV, the mean ε₂, smoothed by 0.1 eV, has peaks of 7.6 at 2.8 eV, 7.7 at 3.7 eV, 14 at 5.7 eV and 4.3 at 8.7 eV.", "The mean index rises by 0.6862 from 656 to 486 nm, for an Abbe number of 3.2, which doesn't count, since the crystal absorbs at or near those wavelengths.", "Sunlight (AM1.5G) offers 15.8 mA/cm² above the band gap of 1.95 eV, of which a film 500 nm thick on a mirror, with no reflection at its front, absorbs 8.3 by direct transitions. With only the radiative loss of a perfect absorber with that gap, a film's efficiency would be 12.4%. With so indirect a gap a real film also absorbs with a phonon's help, as silicon does, and could be far more efficient.", "Spin–orbit coupling, which is left out, narrows the band gap by 0.09 eV, and may move the onsets by as much."]}, "run_times": {"this_property": ["HSE06 single point with band energies (6 atoms, 72 k-points, bands at 3 k-points): 5 s on 16 vCPUs (AMD EPYC).", "r²SCAN single point with independent-particle optics (6 atoms, 243 k-points, 46 bands, k·p interpolation between the k-points): 11 s on 4 vCPUs (AMD EPYC).", "r²SCAN single point with independent-particle optics (6 atoms, 243 k-points, 1 k-point for the optics, 11 empty bands): 3 s on 4 vCPUs (AMD EPYC).", "Together these used 2.3 vCPU-minutes."]}}